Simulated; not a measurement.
{"formula": "Ta3FeRu2", "space_group": "P4/mmm", "property": "orbital make-up of the electronic states", "method": {"name": "r²SCAN, with Löwdin's projections of the states", "program": "our DFT code", "known_error": "In our tests on 61 crystals, our DFT code and VASP agreed within 0.05 eV on a centre and 1 point on a share nine times in ten, but another choice of orbitals often changes a share by 10 to 60% of itself, and typically moves a centre by 0.1 eV, or by 0.3 for an early metal's d and 0.7 for a metal's p."}, "notes": ["Our DFT code projects the states on free atoms' orbitals, made orthogonal by Löwdin's method, and our own script averages over energy, so counts and shares are approximate.", "A shell's centre is the mean energy of the middle 80% of its filled states, over all its element's atoms, and its marks are the means around their 10% and 90% points. Its count includes its share of the bonds, so a formally empty shell has one too.", "Energies are from the Fermi level, and states are counted down to −12 eV, or −17 for Ta 5d. A shell may have gaps between its marks, so its centre is a mean and needn't be a level. Weight in a distant band can pull a mark far out, and the centre too.", "Densities of states are of both spins, and are converged to about 5%, except beside narrow peaks and in dips. Those at the Fermi level are averaged over about 0.1 eV, so beside a steep edge they take in its tail.", "The rest of the states lies in shells that aren't named, such as most elements' outer s, or in no orbital, as between the atoms. Most metals' empty p shells aren't projected on, so their neighbours' counts and shares take in part of that weight.", "These states are calculated without spin–orbit coupling, which would split Ta 5d.", "The remaining notes are on the crystal's structure and ground state.", "r²SCAN puts the magnetic metals Cr, Fe and Co too low in energy beside many of their compounds, so one that has been made can seem unstable, most of all where that element is among its competing phases.", "r²SCAN can give a metal moments that are too large, or that the real one lacks, and can choose the wrong order."], "values": {"filled_shells": {"Ta 5d": {"electrons_per_atom": 3.9, "centre_eV": -3.35, "lower_mark_eV": -5.5, "upper_mark_eV": -0.8}, "Fe 3d": {"electrons_per_atom": 6.8, "centre_eV": -2.42, "lower_mark_eV": -4.3, "upper_mark_eV": -0.9}, "Ru 4d": {"electrons_per_atom": 7.3, "centre_eV": -3.71, "lower_mark_eV": -5.5, "upper_mark_eV": -1.9}}, "states_at_the_fermi_level_per_eV_per_atom": 0.53, "mean_states_per_eV_per_atom_in_ranges_from_the_fermi_level": {"−1.5 to 0 eV": 0.55, "−0.3 to 0 eV": 0.48, "0 to 0.3 eV": 0.82, "0 to 1.5 eV": 1.19}, "shares_at_the_fermi_level_percent": {"Ta 5d": 52, "Ru 4d": 27, "Fe 3d": 12, "the rest": 9}, "states_at_the_fermi_level_per_eV_per_atom_of_its_element": {"Ta 5d": 0.55, "Fe 3d": 0.39, "Ru 4d": 0.44}}, "structure": {"cell": {"a": 3.1, "c": 9.572}, "sites": [["Ta", "1a", 0, 0, 0], ["Ta", "2g", 0, 0, 0.3428], ["Fe", "1d", 0.5, 0.5, 0.5], ["Ru", "2h", 0.5, 0.5, 0.1649]], "relaxed_in": "r²SCAN", "starting_structure": "a calculated one from the Alexandria database"}, "ground_state": {"method": "r²SCAN", "program": "our DFT code", "energy_above_hull_meV_per_atom": 32, "magnetic_order": "antiferromagnetic"}, "notes_on_the_results": {"notes": ["Within 1.5 eV of the Fermi level the density of states, per eV and atom and averaged over about 0.1 eV, is highest (1.74) at +0.50 eV. Within 1.5 eV of the Fermi level it is lowest (0.43) at −0.30 eV."]}, "run_times": {"this_property": ["Our DFT code, r²SCAN single point with density of states (12 atoms, 363 k-points, 1,764-point k-mesh for the density of states, spin-polarised): 49 s on 16 vCPUs (Intel Xeon)."]}}